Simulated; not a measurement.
{"formula": "Mg2MnNb2O8", "space_group": "C2/c", "property": "lattice thermal conductivity", "of": {"temperature_K": 300}, "method": {"name": "the phonons' Boltzmann equation with three-phonon, four-phonon and isotope scattering but none by spins, and wave-like tunnelling between branches, on forces from r²SCAN+U", "program": "The DFT code, phono3py 4.13 and FourPhonon 1.3, with our own scripts for the force constants", "known_error": "In our test of r²SCAN near 300 K on 44 crystals that are bonded in three dimensions, it lay typically 13% above single crystals' measured values and 50% above polycrystals', and one in ten was off by a factor of 2. None of those was a metal or a magnet, or held hydrogen."}, "notes": ["The crystal is taken as perfectly ordered, and any mixing of its elements on one kind of site, as in a solid solution, would usually lower the conductivity, and greatly if their masses differ widely.", "The conductivity is a mean over directions, for the perfect lattice as it is at 0 K, whether or not that survives to this temperature.", "The force constants were fitted to the forces in 70 randomly displaced supercells, with Born charges found by perturbation theory with PBEsol+U, on the crystal as relaxed in that, with a U of 3.9 eV on Mn.", "The forces are those of the antiferromagnetic state that was calculated, at 0 K. Heat that the spins carry is left out, and so is their scattering of phonons. That scattering would lower the lattice's part, above all where the spins are disordered. In our test at 300 K, MnF₂, MnO and MnTe, and NiO and Fe₂O₃ with a U, came out at 0.7 to 1.4 times their measured conductivities, but Cr₂O₃ at 3.4 times.", "The strongest bonds set the cubic forces' share, which says little of a loosely held atom.", "The carriers' medians are weighted by the heat that each mode carries, and that of the free path needn't be the product of the other two. These medians follow whichever modes still carry the heat, so more scattering can raise them.", "Branches are counted from the lowest at each wavevector.", "The phonons' mesh has 210 wavevectors, and a listed mode's share of the heat is that of all its equivalent wavevectors together. The modes nearest Γ also stand for the longer waves that the mesh misses, so their shares, and those of the lowest frequencies, depend on the mesh.", "Tunnelling between branches is in the conductivity, and is left out of the shares of the heat and of the medians.", "An element's sites are numbered in the order in which the structure lists them.", "The heat capacity and the diffusivity too are the vibrations' alone.", "Wavevectors q are in the reciprocal axes of the conventional cell.", "The remaining notes are on the crystal's structure and ground state.", "In our tests on oxides of divalent Mn or Ni, the gap in r²SCAN with a U was mostly too narrow, by up to 1.8 eV.", "r²SCAN+U can choose the wrong magnetic order, or give one to a crystal that really has none."], "values": {"conductivity_W_per_m_K": 4.8, "conductivity_by_axis_W_per_m_K": {"a": 4.1, "b": 4.3, "c": 6.1}, "isotopically_pure_conductivity_W_per_m_K": 4.8, "conductivity_in_100_nm_grains_W_per_m_K": 3.6, "conductivity_by_axis_within_one_100_nm_grain_W_per_m_K": {"a": 2.9, "b": 3.4, "c": 4.6}, "frequency_below_which_heat_is_carried_in_100_nm_grains_cm-1": {"50%": 87, "90%": 324}, "percent_of_heat_by_the_lowest_three_branches_in_100_nm_grains": 56, "lattice_thermal_diffusivity_mm2_per_s": 1.8, "isochoric_heat_capacity_MJ_per_m3_K": 2.73, "heat_carriers": {"median_free_path_nm": 27, "median_speed_km_per_s": 3.2, "median_lifetime_ps": 7.6, "percent_of_heat_capacity_that_carries_half_the_heat": 0.76}, "frequency_below_which_heat_is_carried_cm-1": {"50%": 72, "90%": 259}, "percent_of_heat_by_frequency_cm-1": {"0 to 50": 30, "50 to 100": 38, "100 to 150": 12, "150 to 200": 6, "200 to 250": 3, "250 to 300": 2, "300 to 350": 2, "350 to 400": 2, "over 400": 5}, "percent_of_heat_by_branch": {"1": 22, "2": 26, "3": 19, "4": 3, "5": 5, "6": 2, "7 to 78": 23}, "modes_that_carry_the_most_heat": [{"branch": 3, "at": "q = (1/3, 0, 0)", "equivalent_wavevectors": 2, "frequency_cm-1": 40, "speed_km_per_s": 6.8, "lifetime_ps": 35, "percent_of_heat": 5.0}, {"branch": 3, "at": "q = (0, 0, 1/7)", "equivalent_wavevectors": 2, "frequency_cm-1": 67, "speed_km_per_s": 6.8, "lifetime_ps": 12, "percent_of_heat": 3.3}, {"branch": 2, "at": "q = (0, 0, 1/7)", "equivalent_wavevectors": 2, "frequency_cm-1": 37, "speed_km_per_s": 3.8, "lifetime_ps": 34, "percent_of_heat": 3.0}, {"branch": 2, "at": "q = (1/3, 0, 0)", "equivalent_wavevectors": 2, "frequency_cm-1": 20, "speed_km_per_s": 3.5, "lifetime_ps": 73, "percent_of_heat": 2.9}, {"branch": 2, "at": "q = (1/3, 1/5, 0)", "equivalent_wavevectors": 4, "frequency_cm-1": 47, "speed_km_per_s": 3.5, "lifetime_ps": 16, "percent_of_heat": 2.5}, {"branch": 2, "at": "q = (0, 1/5, 0)", "equivalent_wavevectors": 2, "frequency_cm-1": 44, "speed_km_per_s": 3.7, "lifetime_ps": 21, "percent_of_heat": 2.2}, {"branch": 1, "at": "q = (0, 0, 1/7)", "equivalent_wavevectors": 2, "frequency_cm-1": 31, "speed_km_per_s": 3.3, "lifetime_ps": 32, "percent_of_heat": 2.2}, {"branch": 1, "at": "q = (1/3, 0, −1/7)", "equivalent_wavevectors": 2, "frequency_cm-1": 39, "speed_km_per_s": 3.3, "lifetime_ps": 40, "percent_of_heat": 2.2}], "heat_capacity_weighted_anharmonic_linewidth_percent_of_frequency": 1.8, "cubic_forces_at_classical_thermal_displacements_percent_of_harmonic": 15, "four_phonon_percent_of_heat_carrying_phonons_scattering": 7, "tunnelling_percent_of_conductivity": 13}, "structure": {"cell": {"a": 19.225, "b": 5.977, "c": 5.154, "beta": 90.16}, "sites": [["Mg", "8f", 0.2295, 0.14, 0.2531], ["Mn", "4e", 0, 0.1639, 0.25], ["Nb", "8f", 0.1178, 0.3303, 0.759], ["O", "8f", 0.0609, 0.125, 0.9082], ["O", "8f", 0.0729, 0.3944, 0.4275], ["O", "8f", 0.1885, 0.3945, 0.0439], ["O", "8f", 0.1916, 0.1456, 0.6154]], "relaxed_in": "r²SCAN+U (U = 1.7 eV on Mn)", "starting_structure": "a calculated one from the Materials Project"}, "ground_state": {"method": "r²SCAN+U", "program": "dft", "energy_above_hull_meV_per_atom": 4, "magnetic_order": "antiferromagnetic"}, "notes_on_the_results": {"notes": ["The conductivity would be 6% higher without four-phonon scattering, and unchanged in the relaxation-time approximation.", "Our own correction for the longest sound waves, which phono3py's mesh samples poorly, gives 13% of the conductivity.", "The grains' walls are taken to scatter every phonon. The conductivity in grains includes 0.62 W/(m K) of tunnelling, which was calculated again with the walls' scattering added to the modes' widths. The values by axis within one grain include tunnelling.", "Tunnelling isn't calculated again for the mean values without four-phonon scattering and with one isotope of each element, but is held at 0.61 W/(m K).", "By the fitted force constants, the lowest optical mode at Γ is 98 cm⁻¹, moving the atoms mostly along c, with 66% of its kinetic energy on Nb and 24% on O (13% on O2); and the lowest mode of the waves that double the cell, at the zone-boundary point q = (1, 0, 0), is 52 cm⁻¹, moving the atoms mostly along c, with 50% of its kinetic energy on Nb, 26% on O (12% on O1) and 22% on Mn. A mode can be low because its atoms are heavy, so these shares needn't show which atom is held most loosely.", "A separate calculation of its harmonic spectrum, by frozen waves, found no imaginary mode at its own wavevectors."]}, "run_times": {"this_property": ["Drawing of randomly displaced supercells: 3 s on 4 vCPUs (Intel Xeon).", "r²SCAN+U single point, 74 runs (spin-polarised): from 30 s (78 atoms, 4 k-points) to 6.4 min (104 atoms, 4 k-points) on 4 vCPUs, summing to 2.0 h.", "PBEsol+U single point, 2 runs (26 atoms, spin-polarised): 29 s (36 k-points) and 58 s (128 k-points) on 4 vCPUs.", "PBEsol+U relaxation (26 atoms, 36 k-points, spin-polarised, 6 steps): 28 s on 4 vCPUs (AMD EPYC 9R05).", "PBEsol+U single point with band energies, 2 runs (26 atoms, 128 k-points, spin-polarised): 1.8 min (bands at 74 k-points) and 2.1 min (bands at 52 k-points) on 4 vCPUs.", "PBEsol+U DFPT permittivity and Born charges with their ground state (26 atoms, 48 k-points, 96-point k-mesh for the field's response in a reduced basis, spin-polarised): 12 min on 16 vCPUs (AMD EPYC 7R43).", "phono3py and FourPhonon, phonon Boltzmann transport with three-phonon scattering and randomly sampled four-phonon processes, after a fit of force constants to given forces (26 atoms, 210 three-phonon q-points): 7.3 min on 16 vCPUs (AMD EPYC).", "Together these used 14 vCPU-hours."]}}